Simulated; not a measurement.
{"formula": "Ni3SnTe5", "space_group": "P2/m", "property": "orbital make-up of the electronic states", "method": {"name": "r²SCAN, with Löwdin's projections of the states", "program": "our DFT code", "known_error": "In our tests on 61 crystals, our DFT code and VASP agreed within 0.05 eV on a centre and 1 point on a share nine times in ten, but another choice of orbitals often changes a share by 10 to 60% of itself, and typically moves a centre by 0.1 eV, or by 0.3 for an early metal's d and 0.7 for a metal's p."}, "notes": ["Our DFT code projects the states on free atoms' orbitals, made orthogonal by Löwdin's method, and our own script averages over energy, so counts and shares are approximate.", "A shell's centre is the mean energy of the middle 80% of its filled states, over all its element's atoms, and its marks are the means around their 10% and 90% points. Its count includes its share of the bonds, so a formally empty shell has one too.", "Energies are from the Fermi level, and states are counted down to −12 eV, or −17 for Sn 5s, Sn 5p, Te 5s and Te 5p. A shell may have gaps between its marks, so its centre is a mean and needn't be a level. Weight in a distant band can pull a mark far out, and the centre too.", "Densities of states are of both spins, and are converged to about 5%, except beside narrow peaks and in dips. Those at the Fermi level are averaged over about 0.1 eV, so beside a steep edge they take in its tail.", "The rest of the states lies in shells that aren't named, such as most elements' outer s, or in no orbital, as between the atoms. Most metals' empty p shells aren't projected on, so their neighbours' counts and shares take in part of that weight.", "These states are calculated without spin–orbit coupling, which would split Sn 5p and Te 5p."], "caution": "The crystal's structure or ground state is in some doubt; see the notes after the results.", "structure": {"cell": {"a": 6.393, "b": 3.937, "c": 16.075, "beta": 91.13}, "sites": [["Ni", "1a", 0, 0, 0], ["Ni", "1h", 0.5, 0.5, 0.5], ["Ni", "2m", 0.0079, 0, 0.6677], ["Ni", "2n", 0.5008, 0.5, 0.8363], ["Sn", "2m", 0.3584, 0, 0.2603], ["Te", "2m", 0.3677, 0, 0.9256], ["Te", "2m", 0.3637, 0, 0.5917], ["Te", "2n", 0.1382, 0.5, 0.0959], ["Te", "2n", 0.1424, 0.5, 0.4184], ["Te", "2n", 0.1478, 0.5, 0.7585]], "relaxed_in": "r²SCAN", "starting_structure": "a calculated one from the Alexandria database"}, "values": {"filled_shells": {"Ni 3d": {"electrons_per_atom": 8.9, "centre_eV": -2.36, "lower_mark_eV": -3.8, "upper_mark_eV": -1.2}, "Sn 5s": {"electrons_per_atom": 1.7, "centre_eV": -7.13, "lower_mark_eV": -9.0, "upper_mark_eV": -2.7}, "Sn 5p": {"electrons_per_atom": 2.4, "centre_eV": -3.31, "lower_mark_eV": null, "upper_mark_eV": -1.0}, "Te 5s": {"electrons_per_atom": 1.9, "centre_eV": -12.0, "lower_mark_eV": -13.5, "upper_mark_eV": -7.4}, "Te 5p": {"electrons_per_atom": 4.2, "centre_eV": -3.87, "lower_mark_eV": -6.5, "upper_mark_eV": -1.2}}, "states_at_the_fermi_level_per_eV_per_atom": 0.55, "mean_states_per_eV_per_atom_in_ranges_from_the_fermi_level": {"−1.5 to 0 eV": 0.48, "−0.3 to 0 eV": 0.58, "0 to 0.3 eV": 0.56, "0 to 1.5 eV": 0.58}, "shares_at_the_fermi_level_percent": {"Te 5p": 46, "Ni 3d": 39, "Sn 5p": 5, "Te 5s": 4, "Sn 5s": 2, "the rest": 4}, "states_at_the_fermi_level_per_eV_per_atom_of_its_element": {"Ni 3d": 0.63, "Sn 5s": 0.12, "Sn 5p": 0.25, "Te 5s": 0.04, "Te 5p": 0.45}}, "ground_state": {"method": "r²SCAN", "program": "our DFT code", "energy_above_hull_meV_per_atom": 55, "magnetic_order": "antiferromagnetic"}, "notes_on_the_results": {"notes": ["Part of Sn 5p lies far down, among the s bands, which pull its lower mark down to −8.9 eV, so that isn't given as a value.", "Within 1.5 eV of the Fermi level the density of states, per eV and atom and averaged over about 0.1 eV, is highest (0.79) at the lower end of that range. Within 1.5 eV of the Fermi level it is lowest (0.30) at −1.00 eV.", "The remaining notes are on the crystal's structure and ground state.", "Only some starts reach its moments, and DFT often gives such a metal moments that the real one lacks, so this one's may not be real."]}, "run_times": {"this_property": ["Our DFT code, r²SCAN single point with density of states (36 atoms, 90 k-points, 396-point k-mesh for the density of states, spin-polarised): 5.4 min on 16 vCPUs (AMD EPYC)."]}}